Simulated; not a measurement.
{"formula": "CsF", "space_group": "Fm-3m", "property": "the electronic and static permittivities, Born charges and optical vibrations at Γ", "method": {"name": "the dielectric response, starting from the crystal as relaxed in PBE+D3", "program": "our DFT code", "run_in": "PBE+D3", "as_run": ["Our DFT code calculated the response to a field and the vibrations at Γ by perturbation theory in PBE+D3, for the relaxed crystal."], "by_quantity": ["birefringence: PBE+D3, of the electrons alone, at long wavelengths; in size", "refractive index: PBE+D3, of the electrons alone, at long wavelengths"], "in_general": "Perturbation theory gives the electronic permittivity and, except in most magnets, the Born charges. Where it can't take the ground state's functional, another stands in. Harmonic vibrations give the ions' part. Against measurements, r²SCAN's electronic permittivity was typically 5% off (HSE06's 2%), at worst 31% high or 66% low, and the top frequency 3%. Across 120 crystals, r²SCAN's static permittivity was typically 4% off below 20, and 21% above. Our DFT code gives the electrons' response and force constants. A repeat uses VASP. Our own scripts take slopes where runs give only forces or Berry phases, impose symmetry and sum rules, find the modes, and apply Gonze and Lee's formulas."}, "notes": ["Our DFT code calculated the response to a field and the vibrations at Γ by perturbation theory in PBE+D3, for the relaxed crystal."], "values": {"electronic_permittivity": 2.33, "static_permittivity": 9.7, "refractive_index": 1.528, "birefringence": 0, "lowest_optical_vibration_at_Γ_in_cm⁻¹": 112, "highest_vibration_at_Γ_without_the_longitudinal_shift_in_cm⁻¹": 112, "highest_vibration_at_Γ_with_the_longitudinal_shift_in_cm⁻¹": 228}, "structure": {"cell": {"a": 6.049}, "sites": [["Cs", "4a", 0, 0, 0], ["F", "4b", 0.5, 0.5, 0.5]], "relaxed_in": "PBE+D3", "starting_structure": "a measured one from the Crystallography Open Database"}, "notes_on_the_results": {"notes": ["Electronic permittivity ε∞, with the ions held: 2.33. Well below the gap and above the vibrations, the mean gives a refractive index of 1.528.", "Born charges in e, as means over directions: Cs +1.31, F −1.31.", "Static permittivity, with the ions free and the cell held: 9.72. The ions' part comes from the vibration at 112 cm⁻¹, whose kinetic energy is 87% F and 13% Cs.", "Optical vibrations at Γ, without the longitudinal shift, in cm⁻¹: 112* (×3). Those marked * are infrared-active. With the field that a long polar wave brings, the highest frequency in any direction is 228 cm⁻¹."]}, "run_times": {"this_calculation": ["Our DFT code, PBE+D3 DFPT Γ-point phonons, permittivity and Born charges with their ground state (2 atoms, 6×6×6 k-mesh): 3 s on 4 vCPUs (AMD EPYC)."]}}